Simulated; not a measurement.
{"formula": "Te", "space_group": "P3_121", "property": "point defect", "of": {"defect": "interstitial Cu"}, "method": {"name": "DD-RSH-CAM supercell at one k-point, with the atoms relaxed from where r²SCAN+rVV10 left them after a search in PBEsol, and corrected for its size, with r²SCAN+rVV10's changes of energy in a larger supercell of 117 atoms", "program": "VASP 6.6.1, with our DFT code for the band gap and the permittivities, and pydefect 0.10.1 for the correction", "known_error": "This sort of defect wasn't checked systematically, but donors' levels deeper than 0.1 eV were 0.4 eV from measured ones on average, and anion vacancies' 0.2 eV; those tests had no larger supercell and no relaxation in the hybrid."}, "notes": ["Where Cu has a partly filled d or f shell, its levels are less sure, since its starting structures and spins are r²SCAN's, and a hybrid too can misplace such a shell.", "Only the nearest neighbours are listed, so longer bonds may be left out.", "A shallow level's depth isn't the hybrid's own, since the model takes its mass and permittivity from the study in r²SCAN.", "The remaining notes are on the crystal's structure and ground state.", "The ground state's two gaps alone don't show whether spin–orbit coupling has inverted the bands.", "With spin–orbit coupling a gap in r²SCAN+rVV10 is usually too narrow, unless the bands are inverted, so it needn't be nearer the real one than the gap without."], "caution": "The crystal's structure or ground state is in some doubt; see the notes after the results.", "values": {"host_band_gap_eV": 0.45, "stable_charges": [1, 0], "transition_levels": [{"charges": "+1/0", "above_valence_band_eV": 0.45, "below_conduction_band_eV": 0.0, "kind": "shallow donor"}]}, "structure": {"cell": {"a": 4.466, "c": 5.949}, "sites": [["Te", "3a", 0.2649, 0, "1/3"]], "relaxed_in": "r²SCAN+rVV10", "starting_structure": "a measured one from the Crystallography Open Database"}, "ground_state": {"method": "r²SCAN+rVV10", "program": "our DFT code", "energy_above_hull_meV_per_atom": 0, "magnetic_order": "none"}, "notes_on_the_results": {"notes": ["Charges from +3 to −1 were calculated, in a supercell of 54 atoms whose images lie 13.4 Å apart. There, at one mean-value k-point, away from Γ, VASP relaxed six defect structures with PBEsol, and then, with r²SCAN+rVV10, the best at each charge that the defect held. A relaxation stops, often at its first step in the second functional, once it is predicted to gain under 4 meV more in the first or 8 meV in the second, and that gain is counted. One that runs out of steps may have up to 50 meV left. The size correction (after Kumagai and Oba) uses a static permittivity of 38 to 54 by axis. Across a direct gap of only 0.34 eV that permittivity may be too large, and so the correction too small.", "VASP then relaxed the perfect cell and three of the defect's structures in DD-RSH-CAM, on the same lattice but without dispersion forces. The perfect cell's atoms moved by up to 0.01 Å, which gained 0.04 eV, and the defect's structures were given the same moves beforehand. The valence-band top is the perfect cell's highest level, moved by r²SCAN's step from its k-point to the true top. The gap of 0.45 eV is DD-RSH-CAM's by our DFT code on r²SCAN's structure, plus the 0.04 eV by which relaxing widened it at the cell's k-point. These values leave out spin–orbit coupling, which narrows the ground state's gap by 0.18 eV. DD-RSH-CAM's share of exact exchange falls from 100% at short range to 3% at long range, which is the inverse of the crystal's electronic permittivity, and is half way between at 0.4 Å.", "With r²SCAN+rVV10, VASP also relaxed the states that are stable or nearly so in a larger supercell, of 117 atoms whose images lie 17.2 Å apart, and corrected them likewise. That changed their energies by 0.00 eV at +1. DD-RSH-CAM wasn't run in that cell, and its energies at those charges are given the same changes.", "As the Fermi level rises through the gap, the defect's charge goes from +1 to 0. (+1/0) is shallow: no deeper state of its electron was found, and a hydrogen-like model with a calculated band mass of 0.11 free-electron masses binds it by under 0.01 eV. No negative state was found to be stable in the gap (though the crossing (+1/−1) lies only 0.11 eV inside the conduction band).", "Counting from the valence-band top, the study from r²SCAN+rVV10's energies, in HSE06's gap of 0.6 eV, has (+1/0) shallow, under 0.01 eV from the conduction-band bottom by a hydrogen-like model.", "At a charge of +1, it has 6 Te at 2.63 to 2.89 Å.", "The defect's own relaxation in DD-RSH-CAM gained 0.04 eV at +1, 0.06 eV at 0 and 0.13 eV at −1.", "The remaining notes are on the crystal's structure and ground state.", "Learned potentials relaxed some other structures of this formula and put them higher, and DFT didn't calculate them, so one may still be lower.", "In r²SCAN+rVV10, a gap as narrow as this crystal's is often half the real one, or less."]}, "run_times": {"this_property": ["Our DFT code, r²SCAN DFPT permittivity and Born charges with their ground state (3 atoms, 525 k-points, 972-point k-mesh for the density and further k-points of its own for the field's response): 2.1 min on 4 vCPUs (Intel Xeon 6975P-C).", "Our DFT code, RPA@r²SCAN dielectric matrix at one q-point with its ground state (3 atoms, 9 k-points, 922 empty bands, 150 eV screening cutoff): 13 s on 16 vCPUs (AMD EPYC).", "Our DFT code, DD-RSH-CAM single point (3 atoms, 144 k-points): 19 s on 16 vCPUs (AMD EPYC).", "Our DFT code, DD-RSH-CAM's screened stand-in single point with band energies (3 atoms, 144 k-points, bands at 3 k-points): 31 s on 16 vCPUs (AMD EPYC).", "Our DFT code, r²SCAN single point, 2 runs (3 atoms): 4 s (100 k-points) and 4 s (525 k-points) on 4 vCPUs.", "Our DFT code, r²SCAN single point with band energies, 5 runs (3 atoms): from 6 s (288 k-points, bands at 14 k-points) to 12 s (288 k-points, bands at 132 k-points) on 4 vCPUs, summing to 43 s.", "Our DFT code, HSE06 single point with band energies (3 atoms, 144 k-points, bands at 3 k-points): 27 s on 16 vCPUs (AMD EPYC).", "Our DFT code, r²SCAN DFPT Γ-point phonons, permittivity and Born charges with their ground state (3 atoms, 525 k-points, 972-point k-mesh for the density and further k-points of its own for the field's response): 2.9 min on 4 vCPUs (Intel Xeon Platinum 8259CL).", "pydefect, finite-size charge corrections, 9 runs: 2 to 3 s each on 4 vCPUs (AMD EPYC), summing to 22 s.", "Its runs, timed or not, include those on the perfect crystal, and the semilocal search for the defect's structures."]}}